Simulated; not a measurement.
{"conductor": "Mo (bcc)", "grain_boundary": "asymmetric 52.2° boundary (3 -4 0)/(2 -11 10) (Σ75)", "guest": "F", "series": ["One F atom in each repeat of the asymmetric 52.2° boundary (3 -4 0)/(2 -11 10) (Σ75) of Mo (bcc)"], "method_of_the_energies": "Plane-wave PAW DFT in our DFT code, at 0 K, without vibrations or spin–orbit coupling. The periodic cell has 296 atoms, and two boundaries about 16 Å apart, which an inversion makes alike. r²SCAN relaxed its atoms (to 0.015 eV/Å, on a coarser mesh, and without the program's test for saddles) and its third vector. The energies are single points on a mesh of 14 k-points in the whole zone, in a single layer along the normal, with a Gaussian smearing of 0.15 eV extrapolated to none, and with the search for lower electronic states on. Those in PBEsol and RPBE are on r²SCAN's structures, scaled evenly to each method's own bulk volume. The plane waves fade out smoothly around 570 eV in r²SCAN, 510 eV in PBEsol and 510 eV in RPBE. The segregation energy is the cost of moving the guest to the boundary from the perfect crystal, so a negative one favours the boundary. In the perfect crystal the guest has the lowest of 3 forms that r²SCAN relaxed, in holes that a learned potential proposed or in an atom's place. That cell is fixed, and has 144 sites and 64 k-points. Any of the host's atoms that are gained or lost count at the bulk's energy. The clean boundary has the same cutoffs and k-points.", "method_of_the_resistance": "Landauer transmission at zero bias between two semi-infinite perfect crystals, from plane-wave PAW DFT in our DFT code, in r²SCAN, PBEsol and LAK (the meta-GGA of Lebeda, Aschebrock and Kümmel), all on one structure. The junction's potential comes from a slab of 437 atoms, with about 15 Å or more of each crystal, k-points that span 38 Å or more, a Gaussian smearing of 0.1 eV and no search for lower electronic states. Each crystal's potential comes from a bulk run of its own. The plane waves fade out smoothly around 570 eV in r²SCAN, 510 eV in PBEsol and 570 eV in LAK. The conductance per area, G, is averaged over the electrons' energies at 300 K, with the atoms at rest, and is summed over 32 inequivalent k-points in r²SCAN, on a fixed mesh of 10×6. With G₁ and G₂ the perfect crystals' ballistic conductances, the specific resistance is 1/G − (1/G₁ + 1/G₂)/2, a formula that takes the arriving electrons' directions to be randomised. 1 fΩ m² is 10⁻¹⁵ Ω m². The junction is one boundary of the periodic cell, cut midway to the next on each side, and not relaxed again. The program's second, refined self-consistent run was left out.", "structure_found_by": "The clean boundary is the lowest that r²SCAN relaxed after a search on learned potentials. The learned potential PET-MAD relaxed one F atom in each of 250 of the boundary's holes, which gave 129 unlike sites that lie within 4 Å of its plane and beside a disturbed atom. This series takes that potential's three lowest, and others spread evenly over its ranks. This one was number 2 from the lowest, and r²SCAN relaxed it, with no annealing. The guests repeat with the cell.", "tests": "For three lone O and C atoms at such boundaries in Ru and Cu, finer meshes at the boundary changed the segregation energy by at most 0.025 eV (2.5%). A finer sum over k-points, with 15 Å of each crystal in place of 11, changed the added resistance by at most 3% of itself. Thicker grains weren't tested with a guest. Without one, grains about 1.7 times as thick changed the resistance by 7% in MoSi2, by 4% in Cu and by under 2% in seven other conductors. On 15 ordered grain boundaries in 11 conductors, 25 Å of each crystal in the slab changed the resistance by at most 0.5%. As a second code, SIESTA with TBtrans repeated 21 of our smaller general boundaries and faults in PBEsol, on the same structures and by the same formula. Of those, 9 had guests, and all were drawn at random. Our DFT code's whole resistance differed from SIESTA's by a median 0.9%, and by at most 19%.", "lab_check": "We found no usable measurement of what a known amount of an impurity adds to a boundary's resistance. On elemental metals' clean boundaries this method missed its lab check, as in earlier studies, since real polycrystals resisted up to several times as much. These energies haven't been compared with measurements.", "geometry": {"chosen": "At random, from the boundaries with unlike planes on the two sides that fit a small periodic cell, are turned by over 15° and lie over 10° from a symmetric one, leaving out those near Σ3 to Σ11. It stands for a general boundary, but isn't a draw from a real film's.", "lower grain": {"plane": "(3 -4 0)", "along_x": "[0 0 -1]"}, "upper grain": {"plane": "(2 -11 10)", "along_x": "[-1 -2 -2]"}, "disorientation_deg": 52.2, "that_smallest_equivalent_rotation's_axis_from_the_boundary's_normal_deg": 90, "sigma": 75, "largest_strain_of_either_grain_in_the_plane_percent": 0.0, "r²SCAN_lattice_constants_A": [3.151, 3.151, 3.151]}, "guests_per_nm2": 0.67, "segregation_energy_eV": {"r²SCAN": -3.13, "PBEsol": -2.94, "RPBE": -2.78}, "resistance": {"r²SCAN": {"specific_resistance_fOhm_m2": 0.983, "conductance_per_fOhm_m2": 0.5458, "perfect_crystal's_ballistic_conductance_per_fOhm_m2": {"lower grain": 1.19, "upper grain": 1.17}, "percent_of_channels_reflected": {"lower grain": 54.0, "upper grain": 53.3}, "percent_that_must_reflect_for_want_of_a_channel_at_the_same_wavevector_of_this_cell": {"lower grain": 6.0, "upper grain": 4.0}, "change_in_the_resistance_on_every_other_k_point_percent": 0.3}, "PBEsol": {"specific_resistance_fOhm_m2": 0.942, "conductance_per_fOhm_m2": 0.5666, "perfect_crystal's_ballistic_conductance_per_fOhm_m2": {"lower grain": 1.22, "upper grain": 1.21}, "percent_of_channels_reflected": {"lower grain": 53.7, "upper grain": 53.1}, "percent_that_must_reflect_for_want_of_a_channel_at_the_same_wavevector_of_this_cell": {"lower grain": 5.0, "upper grain": 4.0}, "change_in_the_resistance_on_every_other_k_point_percent": 0.3}, "LAK": {"specific_resistance_fOhm_m2": 1.04, "conductance_per_fOhm_m2": 0.5212, "perfect_crystal's_ballistic_conductance_per_fOhm_m2": {"lower grain": 1.15, "upper grain": 1.13}, "percent_of_channels_reflected": {"lower grain": 54.5, "upper grain": 53.8}, "percent_that_must_reflect_for_want_of_a_channel_at_the_same_wavevector_of_this_cell": {"lower grain": 6.0, "upper grain": 4.0}, "change_in_the_resistance_on_every_other_k_point_percent": 0.1}}, "its_range_across_methods_as_percent_of_their_mean": 9.7, "resistivity_that_one_such_boundary_across_a_line_every_10_nm_would_add_uOhm_cm": {"r²SCAN": 9.83, "PBEsol": 9.42, "LAK": 10.4}, "the_clean_boundary": {"r²SCAN_energy_J_m2": 2.03, "specific_resistance_fOhm_m2": {"r²SCAN": 0.945, "PBEsol": 0.906, "LAK": 0.999}}, "added_resistance": {"fOhm_m2": {"r²SCAN": 0.038, "PBEsol": 0.036, "LAK": 0.04}, "as_percent_of_the_clean": {"r²SCAN": 4.1, "PBEsol": 4.0, "LAK": 4.0}, "agreement": "Every method has the resistance rise.", "fOhm_m2_on_every_other_k_point": {"r²SCAN": 0.044, "PBEsol": 0.04, "LAK": 0.043}}, "the_boundary": {"about": "In r²SCAN, against the perfect crystal with as many atoms. An atom is disturbed if its dozen or so nearest neighbours lie, as a root mean square, over 0.27 Å from their places on either side. Those counts, the distances and the holes are of the host's atoms alone. A guest's neighbours reach to 1.25 times its shortest bond to another element, allowing for the atoms' sizes.", "guests": [{"height_over_the_boundary's_plane_A": 1.1, "neighbours_A": [["Mo", 2.08], ["Mo", 2.13], ["Mo", 2.17], ["Mo", 2.28]], "Voronoi_volume_A3": 14.3, "Bader_charge_e": -0.81}], "the_guest_in_the_bulk": {"sort": "in an atom's place", "neighbours_A": [["Mo", 2.16], ["Mo", 2.32], ["Mo", 2.32], ["Mo", 2.33], ["Mo", 2.34]], "Voronoi_volume_A3": 14.8, "Bader_charge_e": -0.79}, "farthest_that_a_host_atom_moved_A": 0.34, "with_the_guests": {"repeat's_area_A2": 148.9, "excess_volume_A3_per_A2": 0.29, "disturbed_atoms_per_nm2": 31.6, "thickness_of_their_layer_A": 5.3, "change_in_pairs_within_3.8_A_per_nm2": {"Mo–Mo": -8.7}, "shortest_distances_A": {"Mo–Mo": {"here": 2.4, "in_the_bulk": 2.73}}, "roomiest_hole's_distance_to_its_atoms_A": {"here": 2.37, "in_the_bulk": 1.76}}, "clean": {"repeat's_area_A2": 148.9, "excess_volume_A3_per_A2": 0.23, "disturbed_atoms_per_nm2": 31.6, "thickness_of_their_layer_A": 5.2, "change_in_pairs_within_3.8_A_per_nm2": {"Mo–Mo": -7.4}, "shortest_distances_A": {"Mo–Mo": {"here": 2.39, "in_the_bulk": 2.73}}, "roomiest_hole's_distance_to_its_atoms_A": {"here": 2.23, "in_the_bulk": 1.76}}}, "structure": {"repeat_in_the_plane_A": [[9.4523, 0.0, 0.0], [-3.1508, 15.7539, 0.0]], "lower_crystal": {"fills_the_heights_below_A": -0.158, "vectors_A": [[-3.1508, 0.0, 0.0], [0.0, -15.7539, 0.0], [1.5754, -2.2055, 0.3151]], "atoms_A": [["Mo", 4.726, 7.877, 0.0]]}, "atoms_between_A": [["Mo", 4.728, 7.876, -0.004], ["Mo", -1.575, 7.877, 0.0], ["Mo", 1.574, 7.878, 0.004], ["Mo", 6.33, 5.667, 0.293], ["Mo", 3.176, 5.671, 0.297], ["Mo", 0.029, 5.667, 0.31], ["Mo", 4.761, 3.458, 0.608], ["Mo", 1.611, 3.46, 0.608], ["Mo", 7.914, 3.458, 0.611], ["Mo", 3.169, 1.247, 0.931], ["Mo", 0.014, 1.249, 0.933], ["Mo", 6.312, 1.25, 0.933], ["Mo", -1.593, 14.809, 1.273], ["Mo", 4.702, 14.811, 1.276], ["Mo", 1.554, 14.809, 1.285], ["Mo", 6.257, 12.623, 1.589], ["Mo", -0.043, 12.626, 1.598], ["Mo", 3.104, 12.62, 1.603], ["Mo", -1.619, 10.407, 1.895], ["Mo", 4.682, 10.415, 1.897], ["Mo", 1.535, 10.409, 1.913], ["Mo", 6.292, 8.182, 2.2], ["Mo", 0.005, 8.18, 2.205], ["Mo", 3.149, 8.182, 2.211], ["Mo", 4.765, 5.984, 2.51], ["Mo", 7.923, 5.979, 2.513], ["Mo", 1.614, 5.975, 2.528], ["Mo", 3.209, 3.796, 2.793], ["Mo", 6.365, 3.797, 2.795], ["Mo", 0.06, 3.791, 2.806], ["Mo", 1.618, 1.562, 3.098], ["Mo", 4.768, 1.553, 3.112], ["Mo", 7.906, 1.552, 3.121], ["Mo", 6.254, 15.109, 3.501], ["Mo", -0.043, 15.102, 3.532], ["Mo", 3.095, 15.11, 3.536], ["Mo", -1.653, 12.947, 3.808], ["Mo", 4.644, 12.968, 3.819], ["Mo", 1.491, 12.977, 3.845], ["Mo", -0.083, 10.757, 4.071], ["Mo", 6.213, 10.756, 4.071], ["Mo", 3.066, 10.732, 4.089], ["Mo", -1.605, 8.48, 4.353], ["Mo", 4.7, 8.506, 4.394], ["Mo", 1.596, 8.464, 4.403], ["Mo", 6.386, 6.252, 4.738], ["Mo", 3.231, 6.27, 4.754], ["Mo", 0.084, 6.246, 4.809], ["Mo", 4.863, 4.082, 4.978], ["Mo", 8.015, 4.101, 5.023], ["Mo", 1.712, 4.096, 5.03], ["Mo", 0.133, 1.88, 5.179], ["Mo", 3.277, 1.888, 5.187], ["Mo", 6.406, 1.895, 5.207], ["Mo", -1.736, 15.409, 5.745], ["Mo", 4.512, 15.377, 5.871], ["Mo", 1.384, 15.391, 6.039], ["Mo", 6.103, 13.325, 6.116], ["Mo", 2.908, 13.24, 6.126], ["Mo", -0.232, 13.261, 6.162], ["Mo", 1.398, 11.021, 6.218], ["Mo", 4.551, 11.107, 6.218], ["Mo", -1.781, 11.078, 6.234], ["Mo", -0.088, 8.78, 6.359], ["Mo", 6.267, 8.775, 6.437], ["Mo", 3.168, 8.773, 6.583], ["Mo", 4.876, 6.529, 6.818], ["Mo", 8.108, 6.56, 7.163], ["Mo", 3.46, 4.29, 7.222], ["Mo", 8.213, 1.917, 7.236], ["Mo", 6.654, 4.384, 7.27], ["Mo", 0.285, 4.189, 7.274], ["Mo", 1.799, 6.382, 7.284], ["Mo", 1.978, 1.908, 7.285], ["Mo", 5.128, 2.181, 7.348], ["Mo", 1.166, 8.826, 8.411], ["Mo", -1.586, 9.478, 8.454], ["Mo", 2.681, 11.079, 8.475], ["Mo", 5.27, 10.239, 8.482], ["Mo", 4.22, 13.262, 8.519], ["Mo", -0.011, 11.714, 8.528], ["Mo", 6.816, 12.426, 8.537], ["Mo", 1.511, 13.946, 8.61], ["Mo", -1.123, 14.721, 8.619], ["Mo", 5.704, 15.438, 8.754], ["F", 5.278, 7.189, 8.803], ["Mo", 6.19, 0.347, 8.973], ["Mo", 3.48, 1.066, 9.241], ["Mo", 0.716, 1.954, 9.432], ["Mo", 7.578, 2.748, 9.476], ["Mo", 4.972, 3.422, 9.581], ["Mo", 2.313, 4.134, 9.582], ["Mo", -0.301, 4.953, 9.695], ["Mo", 6.627, 5.641, 9.805], ["Mo", 3.831, 6.231, 9.947], ["Mo", 1.411, 6.998, 10.168], ["Mo", -1.142, 7.782, 10.257], ["Mo", 5.696, 8.587, 10.408], ["Mo", 3.081, 9.3, 10.475], ["Mo", 0.46, 10.054, 10.619], ["Mo", -2.162, 10.769, 10.685], ["Mo", 4.664, 11.52, 10.722], ["Mo", 2.035, 12.266, 10.786], ["Mo", -0.612, 12.987, 10.836], ["Mo", 6.216, 13.719, 10.899], ["Mo", 3.575, 14.444, 10.999], ["Mo", 0.914, 15.136, 11.13], ["Mo", 1.409, 0.118, 11.272], ["Mo", 8.206, 0.85, 11.383], ["Mo", 5.581, 1.585, 11.497], ["Mo", 2.936, 2.315, 11.631], ["Mo", 0.301, 3.076, 11.75], ["Mo", 7.127, 3.818, 11.826], ["Mo", 4.49, 4.551, 11.91], ["Mo", 1.863, 5.244, 12.076], ["Mo", -0.73, 6.008, 12.189], ["Mo", 6.123, 6.742, 12.275], ["Mo", 3.516, 7.48, 12.384], ["Mo", 0.91, 8.224, 12.538], ["Mo", -1.697, 8.979, 12.644], ["Mo", 5.146, 9.717, 12.738], ["Mo", 2.541, 10.454, 12.821], ["Mo", -0.095, 11.205, 12.92], ["Mo", 6.726, 11.947, 13.005], ["Mo", 4.101, 12.67, 13.086], ["Mo", 1.466, 13.395, 13.182], ["Mo", -1.177, 14.131, 13.28], ["Mo", 5.63, 14.851, 13.382], ["Mo", 2.988, 15.575, 13.489], ["Mo", 3.508, 0.553, 13.603], ["Mo", 0.86, 1.28, 13.715], ["Mo", 7.676, 2.013, 13.823], ["Mo", 5.054, 2.748, 13.931], ["Mo", 2.427, 3.481, 14.039], ["Mo", -0.213, 4.216, 14.151], ["Mo", 6.622, 4.956, 14.25], ["Mo", 4.016, 5.695, 14.352], ["Mo", 1.405, 6.434, 14.481], ["Mo", -1.215, 7.173, 14.585], ["Mo", 5.625, 7.916, 14.691], ["Mo", 3.024, 8.66, 14.8], ["Mo", 0.408, 9.406, 14.914], ["Mo", 7.232, 10.147, 15.02], ["Mo", 4.611, 10.885, 15.118], ["Mo", 1.993, 11.618, 15.215], ["Mo", -0.64, 12.353, 15.317], ["Mo", 6.18, 13.086, 15.42], ["Mo", 3.546, 13.813, 15.523], ["Mo", 0.912, 14.539, 15.626], ["Mo", -1.73, 15.267, 15.73]], "upper_crystal": {"fills_the_heights_above_A": 15.783, "vectors_A": [[-9.4523, 0.0, 0.0], [3.1508, -15.7539, 0.0], [-2.6256, 0.7352, 0.105]], "atoms_A": [["Mo", 1.421, -0.487, 15.73]]}}, "run_times": ["relaxations of the guest in the boundary's holes, on the learned potential PET-MAD (296 atoms): 825 s on 32 vCPUs (Intel Xeon).", "r²SCAN relaxation of the boundary with its guest, in our DFT code (296 atoms): 478 s on 32 vCPUs (AMD EPYC).", "r²SCAN single points of the grains' perfect crystals, in our DFT code, 2 runs (1 atoms): 6 to 13 s each on one H200.", "r²SCAN relaxation of the clean boundary, in our DFT code (294 atoms): 18 s on one H200.", "relaxations of the guest in the perfect crystal's holes, on the learned potential PET-MAD (145 atoms): 76 s on 32 vCPUs (AMD EPYC).", "r²SCAN relaxation of the guest in the perfect crystal, in our DFT code, 3 runs (144 to 145 atoms): 24 to 29 s each on one H200.", "r²SCAN single point of the perfect supercell, in our DFT code, 2 runs (144 atoms): 13 to 64 s each on one H200.", "r²SCAN single point of the guest in the perfect crystal, in our DFT code (144 atoms): 110 s on one H200.", "PBEsol relaxation of the bulk, in our DFT code (1 atoms): 7 s on 16 vCPUs (AMD EPYC).", "PBEsol single point of the guest in the perfect crystal, in our DFT code (144 atoms): 56 s on one H200.", "PBEsol single point of the perfect supercell, in our DFT code (144 atoms): 38 s on one H200.", "RPBE relaxation of the bulk, in our DFT code (1 atoms): 9 s on 16 vCPUs (AMD EPYC).", "RPBE single point of the guest in the perfect crystal, in our DFT code (144 atoms): 60 s on one H200.", "RPBE single point of the perfect supercell, in our DFT code (144 atoms): 38 s on one H200.", "r²SCAN single point of the bicrystal with its guests, in our DFT code (296 atoms): 209 s on one H100.", "PBEsol single point of the bicrystal with its guests, in our DFT code (296 atoms): 96 s on one H100.", "PBEsol single points of the grains' perfect crystals, in our DFT code (1 atoms): 12 s on one H200.", "RPBE single point of the bicrystal with its guests, in our DFT code (296 atoms): 104 s on one H100.", "RPBE single points of the grains' perfect crystals, in our DFT code (1 atoms): 12 s on one H200.", "r²SCAN single point of the bicrystal, in our DFT code (294 atoms): 183 s on one H200.", "PBEsol single point of the bicrystal, in our DFT code (294 atoms): 83 s on one H200.", "RPBE single point of the bicrystal, in our DFT code (294 atoms): 97 s on one H100.", "r²SCAN transmission in our DFT code (437 atoms): 961 s on one H100.", "PBEsol transmission in our DFT code (437 atoms): 785 s on one H100.", "LAK transmission in our DFT code (437 atoms): 961 s on one H100.", "r²SCAN transmission in our DFT code (436 atoms): 541 s on one H200.", "PBEsol transmission in our DFT code (436 atoms): 451 s on one H200.", "LAK transmission in our DFT code (436 atoms): 591 s on one H200.", "r²SCAN relaxation of the boundary with its guests taken out again, in our DFT code (294 atoms): 1,206 s on 32 vCPUs (AMD EPYC 9755)."]}